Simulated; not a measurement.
{"series": "Hyperfine couplings: oxygen vacancies in amorphous In–Ga–Zn oxides in which Zn is 1/4 of the cations", "what_changes": "how much of the rest is Ga, in place of In, and the rate of cooling where the members' names differ in it", "about": "These values are gathered from the members' own records, and the series may have further members that aren't given here. A pair of members is compared in the methods that have both. The methods disagree on it if two put it in opposite orders, each by more than any stated margin, and it's otherwise too close to tell if one is within that margin. Signs are counted likewise. A percentage is null where the mean size is within the margin. Agreement between methods doesn't show that they're right.", "quantities": [{"quantity": "the mean over a film of the standard deviation of the whole ESR pattern at charge +1, in mT", "methods_and_checks": ["Plane-wave PAW DFT in VASP 6.6.1, with the potentials In_d, Ga_d_GW, Zn, O and H, at 450 eV, in a periodic amorphous cell of about 72 metal atoms, made self-consistent at the one k-point (¼, ¼, ¼). Each run begins with a rough one in PBEsol, which in a charged cell gives a BRMIX warning, as it starts from neutral atoms. Every run is a single point at a structure that r²SCAN relaxed in our DFT code, in a cell that a learned potential had quenched. A defect's structure is a minimum from a search about one site. It needn't be the lowest there, nor its charge the stable one. The cell has one defect for about 100 O, and a uniform background cancels any charge. Its O are matched to the perfect film's by the least movement, which also names any vacant site, and a distance from the defect is from the nearest of that site and its H. r²SCAN and LAK are meta-GGAs, and HSE06 is a screened hybrid. A hyperfine coupling, as ESR or ENDOR sees it, is between the cell's one unpaired electron and a nucleus, with the atoms at rest, scalar relativity and no spin–orbit coupling. It has an isotropic (Fermi contact) part and a dipolar one, and its principal values include both. The core's polarisation is included for O, and left out for the metals. The nuclear g-factors are 5.586 for ¹H, −0.758 for ¹⁷O, 1.231 for ¹¹⁵In, 1.344 for ⁶⁹Ga and 0.350 for ⁶⁷Zn, from PySCF's table. An atom's spin is that within its own sphere, so the atoms' spins add up to less than one, and H's small sphere holds only about 37% of a neutral H atom's. The spread is the share of the atoms over which the spin lies, by the participation ratio of their spins' sizes. The pattern's standard deviation is that in field of all the ESR lines together, resolved splittings included, from the couplings of all the cell's In, Ga and H, taken as those isotopes, over all directions, at a g of 2 and in a much greater field. It isn't one line's width, and where one nucleus gives most of it, ESR may see separate lines. In, Ga and Zn count as bonded to O within 2.65, 2.35 and 2.5 Å, and to H within 2.45, 2.2 and 2.25, and H to O within 1.3. Such a form is almost never the stable one, and many sites have none. Of about 2,100, 99% lay over the mean of the two neighbouring charges in HSE06, and a neutral H atom by 1.7 to 3.2 eV. In eight small radicals in r²SCAN, each element's largest principal values were on average within 3% of those of PySCF with all electrons. In another, whose spin lies in a p orbital of O, r²SCAN's isotropic part there was 50% too large, and HSE06's 4%. At a Zn with spin in its d shell, the core's term that is left out can exceed the isotropic coupling. In six defects' cells in r²SCAN, four k-points moved the largest isotropic coupling by at most 3%, though in three the gap closed, so a larger cell, which wasn't tried, might not hold the electron so. LAK's and HSE06's values are at r²SCAN's structure, and would differ at their own. No second code has repeated a film. Against the largest principal values at ten nuclei, of interstitial Zn in ZnSe, H in CaF₂, muonium in MgO and the radicals ZnH, GaO and InO, HSE06's median miss was 5%, with eight within 30%, which passes our bars of 15% and three quarters. r²SCAN's was 5%, and LAK's 6%. But the only Ga and In among them, in GaO and InO, were 46 and 68% too small in HSE06, 30 and 44% in r²SCAN, and 10 and 12% in LAK. We found no measured coupling of a vacancy, or in a film. Sites with no such form, which can be most of them, give no value. Two sites that lead to one form count once, and a quantity is over those that have it in all its methods. The methods share their atoms, so they can agree on a difference that is only the sample's scatter."], "members": [{"member": "In:Ga:Zn = 2:1:1, cooled at 10 K/ps", "note": "Over 25 values, with a standard error of about 24.2. In 12, the form is shallow in r²SCAN, and may ionise in a larger cell. In 4, the form lies over another that a wider search found at its site.", "r²SCAN": 215.2, "LAK": 214.0, "HSE06": 231.7}, {"member": "In:Ga:Zn = 1:2:1, cooled at 10 K/ps", "note": "Over 34 values, with a standard error of about 32.1. In 6, the form lies over another that a wider search found at its site. In 1, the form relaxes to another structure in HSE06. In 3, the form is shallow in r²SCAN, and may ionise in a larger cell.", "r²SCAN": 188.6, "LAK": 190.3, "HSE06": 199.8}], "agreement": {"margin": 45.4, "all methods": {"on_each_member's_sign": {"agree": 2, "disagree": 0}, "on_each_pair's_order": {"agree": 0, "disagree": 0, "too_close_to_tell": 1}}, "LAK against r²SCAN": {"on_each_member's_sign": {"agree": 2, "disagree": 0}, "on_each_pair's_order": {"agree": 0, "disagree": 0, "too_close_to_tell": 1}, "mean_difference": 0.25, "mean_absolute_difference_as_percent_of_the_mean_size": 0.7, "mean_absolute_difference_in_changes_between_members_as_percent_of_their_mean_size": null}, "HSE06 against r²SCAN": {"on_each_member's_sign": {"agree": 2, "disagree": 0}, "on_each_pair's_order": {"agree": 0, "disagree": 0, "too_close_to_tell": 1}, "mean_difference": 13.9, "mean_absolute_difference_as_percent_of_the_mean_size": 6.9, "mean_absolute_difference_in_changes_between_members_as_percent_of_their_mean_size": null}}}, {"quantity": "the mean over a film of ¹¹⁵In's isotropic coupling at the metal with the most spin at charge +1, in MHz", "methods_and_checks": ["Plane-wave PAW DFT in VASP 6.6.1, with the potentials In_d, Ga_d_GW, Zn, O and H, at 450 eV, in a periodic amorphous cell of about 72 metal atoms, made self-consistent at the one k-point (¼, ¼, ¼). Each run begins with a rough one in PBEsol, which in a charged cell gives a BRMIX warning, as it starts from neutral atoms. Every run is a single point at a structure that r²SCAN relaxed in our DFT code, in a cell that a learned potential had quenched. A defect's structure is a minimum from a search about one site. It needn't be the lowest there, nor its charge the stable one. The cell has one defect for about 100 O, and a uniform background cancels any charge. Its O are matched to the perfect film's by the least movement, which also names any vacant site, and a distance from the defect is from the nearest of that site and its H. r²SCAN and LAK are meta-GGAs, and HSE06 is a screened hybrid. A hyperfine coupling, as ESR or ENDOR sees it, is between the cell's one unpaired electron and a nucleus, with the atoms at rest, scalar relativity and no spin–orbit coupling. It has an isotropic (Fermi contact) part and a dipolar one, and its principal values include both. The core's polarisation is included for O, and left out for the metals. The nuclear g-factors are 5.586 for ¹H, −0.758 for ¹⁷O, 1.231 for ¹¹⁵In, 1.344 for ⁶⁹Ga and 0.350 for ⁶⁷Zn, from PySCF's table. An atom's spin is that within its own sphere, so the atoms' spins add up to less than one, and H's small sphere holds only about 37% of a neutral H atom's. The spread is the share of the atoms over which the spin lies, by the participation ratio of their spins' sizes. The pattern's standard deviation is that in field of all the ESR lines together, resolved splittings included, from the couplings of all the cell's In, Ga and H, taken as those isotopes, over all directions, at a g of 2 and in a much greater field. It isn't one line's width, and where one nucleus gives most of it, ESR may see separate lines. In, Ga and Zn count as bonded to O within 2.65, 2.35 and 2.5 Å, and to H within 2.45, 2.2 and 2.25, and H to O within 1.3. Such a form is almost never the stable one, and many sites have none. Of about 2,100, 99% lay over the mean of the two neighbouring charges in HSE06, and a neutral H atom by 1.7 to 3.2 eV. In eight small radicals in r²SCAN, each element's largest principal values were on average within 3% of those of PySCF with all electrons. In another, whose spin lies in a p orbital of O, r²SCAN's isotropic part there was 50% too large, and HSE06's 4%. At a Zn with spin in its d shell, the core's term that is left out can exceed the isotropic coupling. In six defects' cells in r²SCAN, four k-points moved the largest isotropic coupling by at most 3%, though in three the gap closed, so a larger cell, which wasn't tried, might not hold the electron so. LAK's and HSE06's values are at r²SCAN's structure, and would differ at their own. No second code has repeated a film. Against the largest principal values at ten nuclei, of interstitial Zn in ZnSe, H in CaF₂, muonium in MgO and the radicals ZnH, GaO and InO, HSE06's median miss was 5%, with eight within 30%, which passes our bars of 15% and three quarters. r²SCAN's was 5%, and LAK's 6%. But the only Ga and In among them, in GaO and InO, were 46 and 68% too small in HSE06, 30 and 44% in r²SCAN, and 10 and 12% in LAK. We found no measured coupling of a vacancy, or in a film. Sites with no such form, which can be most of them, give no value. Two sites that lead to one form count once, and a quantity is over those that have it in all its methods. The methods share their atoms, so they can agree on a difference that is only the sample's scatter."], "members": [{"member": "In:Ga:Zn = 2:1:1, cooled at 10 K/ps", "note": "Over 18 values, with a standard error of about 240. In 9, the form is shallow in r²SCAN, and may ionise in a larger cell. In 3, the form lies over another that a wider search found at its site.", "r²SCAN": 2487.0, "LAK": 2510.0, "HSE06": 2694.0}, {"member": "In:Ga:Zn = 1:2:1, cooled at 10 K/ps", "note": "Over 8 values, with a standard error of about 658. In 2, the form is shallow in r²SCAN, and may ionise in a larger cell.", "r²SCAN": 4488.0, "LAK": 4572.0, "HSE06": 4842.0}], "agreement": {"margin": 930.0, "all methods": {"on_each_member's_sign": {"agree": 2, "disagree": 0}, "on_each_pair's_order": {"agree": 1, "disagree": 0}}, "LAK against r²SCAN": {"on_each_member's_sign": {"agree": 2, "disagree": 0}, "on_each_pair's_order": {"agree": 1, "disagree": 0}, "mean_difference": 53.5, "mean_absolute_difference_as_percent_of_the_mean_size": 1.5, "mean_absolute_difference_in_changes_between_members_as_percent_of_their_mean_size": 3.0}, "HSE06 against r²SCAN": {"on_each_member's_sign": {"agree": 2, "disagree": 0}, "on_each_pair's_order": {"agree": 1, "disagree": 0}, "mean_difference": 280.0, "mean_absolute_difference_as_percent_of_the_mean_size": 8.0, "mean_absolute_difference_in_changes_between_members_as_percent_of_their_mean_size": 7.3}}}, {"quantity": "the mean over a film of ⁶⁹Ga's isotropic coupling at the metal with the most spin at charge +1, in MHz", "methods_and_checks": ["Plane-wave PAW DFT in VASP 6.6.1, with the potentials In_d, Ga_d_GW, Zn, O and H, at 450 eV, in a periodic amorphous cell of about 72 metal atoms, made self-consistent at the one k-point (¼, ¼, ¼). Each run begins with a rough one in PBEsol, which in a charged cell gives a BRMIX warning, as it starts from neutral atoms. Every run is a single point at a structure that r²SCAN relaxed in our DFT code, in a cell that a learned potential had quenched. A defect's structure is a minimum from a search about one site. It needn't be the lowest there, nor its charge the stable one. The cell has one defect for about 100 O, and a uniform background cancels any charge. Its O are matched to the perfect film's by the least movement, which also names any vacant site, and a distance from the defect is from the nearest of that site and its H. r²SCAN and LAK are meta-GGAs, and HSE06 is a screened hybrid. A hyperfine coupling, as ESR or ENDOR sees it, is between the cell's one unpaired electron and a nucleus, with the atoms at rest, scalar relativity and no spin–orbit coupling. It has an isotropic (Fermi contact) part and a dipolar one, and its principal values include both. The core's polarisation is included for O, and left out for the metals. The nuclear g-factors are 5.586 for ¹H, −0.758 for ¹⁷O, 1.231 for ¹¹⁵In, 1.344 for ⁶⁹Ga and 0.350 for ⁶⁷Zn, from PySCF's table. An atom's spin is that within its own sphere, so the atoms' spins add up to less than one, and H's small sphere holds only about 37% of a neutral H atom's. The spread is the share of the atoms over which the spin lies, by the participation ratio of their spins' sizes. The pattern's standard deviation is that in field of all the ESR lines together, resolved splittings included, from the couplings of all the cell's In, Ga and H, taken as those isotopes, over all directions, at a g of 2 and in a much greater field. It isn't one line's width, and where one nucleus gives most of it, ESR may see separate lines. In, Ga and Zn count as bonded to O within 2.65, 2.35 and 2.5 Å, and to H within 2.45, 2.2 and 2.25, and H to O within 1.3. Such a form is almost never the stable one, and many sites have none. Of about 2,100, 99% lay over the mean of the two neighbouring charges in HSE06, and a neutral H atom by 1.7 to 3.2 eV. In eight small radicals in r²SCAN, each element's largest principal values were on average within 3% of those of PySCF with all electrons. In another, whose spin lies in a p orbital of O, r²SCAN's isotropic part there was 50% too large, and HSE06's 4%. At a Zn with spin in its d shell, the core's term that is left out can exceed the isotropic coupling. In six defects' cells in r²SCAN, four k-points moved the largest isotropic coupling by at most 3%, though in three the gap closed, so a larger cell, which wasn't tried, might not hold the electron so. LAK's and HSE06's values are at r²SCAN's structure, and would differ at their own. No second code has repeated a film. Against the largest principal values at ten nuclei, of interstitial Zn in ZnSe, H in CaF₂, muonium in MgO and the radicals ZnH, GaO and InO, HSE06's median miss was 5%, with eight within 30%, which passes our bars of 15% and three quarters. r²SCAN's was 5%, and LAK's 6%. But the only Ga and In among them, in GaO and InO, were 46 and 68% too small in HSE06, 30 and 44% in r²SCAN, and 10 and 12% in LAK. We found no measured coupling of a vacancy, or in a film. Sites with no such form, which can be most of them, give no value. Two sites that lead to one form count once, and a quantity is over those that have it in all its methods. The methods share their atoms, so they can agree on a difference that is only the sample's scatter."], "members": [{"member": "In:Ga:Zn = 2:1:1, cooled at 10 K/ps", "note": "Over 5 values, with a standard error of about 281. In 1, the form lies over another that a wider search found at its site. In 1, the form is shallow in r²SCAN, and may ionise in a larger cell.", "r²SCAN": 1637.0, "LAK": 1703.0, "HSE06": 1679.0}, {"member": "In:Ga:Zn = 1:2:1, cooled at 10 K/ps", "note": "Over 25 values, with a standard error of about 196. In 6, the form lies over another that a wider search found at its site. In 1, the form relaxes to another structure in HSE06.", "r²SCAN": 2077.0, "LAK": 2144.0, "HSE06": 2125.0}], "agreement": {"margin": 397.0, "all methods": {"on_each_member's_sign": {"agree": 2, "disagree": 0}, "on_each_pair's_order": {"agree": 1, "disagree": 0}}, "LAK against r²SCAN": {"on_each_member's_sign": {"agree": 2, "disagree": 0}, "on_each_pair's_order": {"agree": 1, "disagree": 0}, "mean_difference": 66.5, "mean_absolute_difference_as_percent_of_the_mean_size": 3.6, "mean_absolute_difference_in_changes_between_members_as_percent_of_their_mean_size": 0.2}, "HSE06 against r²SCAN": {"on_each_member's_sign": {"agree": 2, "disagree": 0}, "on_each_pair's_order": {"agree": 1, "disagree": 0}, "mean_difference": 45.0, "mean_absolute_difference_as_percent_of_the_mean_size": 2.4, "mean_absolute_difference_in_changes_between_members_as_percent_of_their_mean_size": 1.4}}}]}